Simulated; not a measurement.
{"formula": "Ti4FeSb2", "space_group": "I4/mcm", "property": "electric field gradients and quadrupole couplings", "method": {"name": "r²SCAN", "program": "dft", "known_error": "In our tests on 74 crystals, none a known magnet or with a U, 83 quadrupole couplings lay typically 10% from the measured ones, but small ones can be far off, and in four salts with nearly degenerate d orbitals Fe's Mössbauer splittings were mostly 1.6 to 3 times too large."}, "notes": ["The gradients are for atoms at rest. Vzz is the tensor's principal value of largest size. A coupling is the size of eQVzz/h, for the isotope's tabulated quadrupole moment Q (Stone, IAEA, INDC(NDS)-0833, 2021).", "Spin–orbit coupling is left out, which can move the gradients at and beside Sb. In our tests it moved some heavy elements' by next to nothing, and Bi's in Bi₂Se₃ by over half.", "The gradients are those of the magnetic state, whose order, uneven filling of the orbitals or slight distortion can give a site a gradient or an asymmetry that the structure's symmetry forbids. Where it makes a site's atoms differ, the largest is given. An NQR line leaves out the hyperfine field of that order, which would split it.", "The remaining notes are on the crystal's structure and ground state.", "r²SCAN puts the magnetic metals Cr, Fe and Co too low in energy beside many of their compounds, so one that has been made can seem unstable, most of all where that element is among its competing phases.", "r²SCAN can give a metal moments that are too large, or that the real one lacks, and can choose the wrong order."], "caution": "Some of these results are doubtful; see the notes after them.", "values": {"sites": {"Ti": {"Vzz_1e21_V_per_m2": 2.62, "asymmetry": 0.24, "isotope": "49Ti", "quadrupole_coupling_size_MHz": 15.6, "highest_NQR_line_MHz": 3.33}, "Fe": {"Vzz_1e21_V_per_m2": 2.74, "asymmetry": 0.0}, "Sb": {"Vzz_1e21_V_per_m2": 5.16, "asymmetry": 0.26, "Vzz_axis": "along c", "isotope": "121Sb", "quadrupole_coupling_size_MHz": 67.7, "highest_NQR_line_MHz": 20.0}}}, "structure": {"cell": {"a": 10.388, "c": 4.829}, "sites": [["Ti", "16k", 0.0827, 0.2011, 0], ["Fe", "4a", 0, 0, 0.25], ["Sb", "8h", 0.1442, 0.6442, 0]], "relaxed_in": "r²SCAN", "starting_structure": "a calculated one, made by putting other elements into a structure from the Materials Project or the Crystallography Open Database and relaxing it with the learned potential PET-OMat"}, "ground_state": {"method": "r²SCAN", "program": "dft", "energy_above_hull_meV_per_atom": 33, "magnetic_order": "antiferromagnetic"}, "notes_on_the_results": {"notes": ["By Löwdin's projections, Sb's p orbital along the axis of Vzz holds 1.30 electrons, and the two across it 1.30 each on average. These counts move charge from anions to cations, so they compare only between sites with like neighbours, and to about 0.03 electron. In our tests an imbalance of under 0.2 electron followed the gradient poorly.", "At Ti and Fe, a coarser mesh of k-points may change the gradient by up to a quarter, or by 0.04 × 10²¹ V/m² where it is small."]}, "run_times": {"this_property": ["r²SCAN single point with electric field gradients, 2 runs (28 atoms, spin-polarised): 79 s (108 k-points) and 1.9 min (192 k-points) on 16 vCPUs (AMD EPYC).", "r²SCAN single point (28 atoms, 160 k-points, spin-polarised): 86 s on 16 vCPUs (AMD EPYC).", "Together these used 74 vCPU-minutes."]}}